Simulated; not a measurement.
{"formula": "ZnGeAsP", "space_group": "Cc", "property": "point defect", "of": {"defect": "P vacancy"}, "method": {"name": "r²SCAN supercell at one k-point, searched from several starting structures in PBEsol, corrected for its size, and set against HSE06's band edges", "program": "VASP 6.6.1, with our DFT code for the band edges and the permittivity, and pydefect 0.10.1 for the correction", "known_error": "Seven anion vacancies' levels were 0.6 eV from measured ones on average; formation energies were 0.5 eV off for Schottky and Frenkel pairs, nearly all in halides, and a like calculation of neutral oxygen vacancies was 0.8 eV off."}, "notes": ["Charges from +3 to −3 were calculated, in a supercell of 48 atoms whose images lie 10.3 Å apart. There, at one mean-value k-point, away from Γ, VASP relaxed 19 defect structures with PBEsol, and then, with r²SCAN, the best at each charge that the defect held. A relaxation stops, often at its first step in the second functional, once it is predicted to gain under 4 meV more in the first or 8 meV in the second, and that gain is counted. One that runs out of steps may have up to 50 meV left. The size correction (after Kumagai and Oba) uses a static permittivity of 13.3 to 13.7 by axis.", "The remaining notes are on the crystal's structure and ground state.", "The gap in r²SCAN is typically 20 to 30% too narrow, by our tests."], "caution": "Some of these results are doubtful; see the notes after them.", "values": {"host_band_gap_eV": 1.61, "stable_charges": [1, 0, -1, -3], "transition_levels": [{"charges": "+1/0", "above_valence_band_eV": 0.53, "below_conduction_band_eV": 1.08}, {"charges": "0/-1", "above_valence_band_eV": 0.81, "below_conduction_band_eV": 0.8}, {"charges": "-1/-3", "above_valence_band_eV": 1.47, "below_conduction_band_eV": 0.13}], "formation_energy_with_fermi_level_at_valence_band_top_eV": {"+1": 1.28, "0": 1.8, "-1": 2.62, "-2": 4.27, "-3": 5.57}, "formation_energy_with_fermi_level_in_mid_gap_eV": 1.8, "growth_for_these_energies": {"favours_the_defect": "most", "chemical_potentials_from_elements_at_0_K_eV": {"P": -0.52}, "in_equilibrium_with": ["elemental Ge", "solid ZnGeP₂ from the Materials Project", "solid Zn₃P₂ from the Materials Project"]}, "opposite_growth": {"chemical_potentials_from_elements_at_0_K_eV": {"P": -0.14}, "in_equilibrium_with": ["solid ZnGeAs₂ from the Materials Project", "solid GeAs₂ from the Materials Project", "solid ZnP₂ from the Materials Project"], "adds_to_formation_energy_eV": 0.39}, "unpaired_electrons": {"+1": 0, "0": 1, "-1": 0, "-3": 0}, "capture_of_a_carrier": {"charge_before": -1, "captures": "hole", "zero_phonon_line_eV": 0.81, "relaxation_energy_eV": 0.16, "mean_phonon_energy_meV": 20, "huang_rhys_factor": 8.2, "classical_barrier_to_nonradiative_capture_eV": 0.65, "emission_peak_if_radiative_eV": 0.65, "emission_width_at_300_K_eV": 0.22}}, "structure": {"cell": {"a": 7.87, "b": 7.863, "c": 6.72, "beta": 125.5}, "sites": [["Zn", "4a", 0, 0.1345, 0], ["Ge", "4a", 0.0136, 0.3798, 0.5001], ["As", "4a", 0.1341, 0.1245, 0.7501], ["P", "4a", 0.1317, 0.3781, 0.2505]], "relaxed_in": "r²SCAN", "starting_structure": "a calculated one from the Open Quantum Materials Database"}, "ground_state": {"method": "r²SCAN", "program": "our DFT code", "energy_above_hull_meV_per_atom": 3, "magnetic_order": "none"}, "notes_on_the_results": {"notes": ["Aligned by the mean electrostatic potential, HSE06's valence-band top lies 0.23 eV below r²SCAN's, and its conduction-band bottom 0.21 eV above r²SCAN's, whose gap is 1.17 eV with the supercell's settings. Unless it is said below, a deep level stays put while those edges move, so its depth changes by that edge's shift.", "The level (−1/−3) takes more than one electron at once (negative U), and there the charge −2 lies 0.18 eV higher.", "At a charge of +1, its 2 nearest Ge (at first 2.34 Å away) move about 0.2 Å inwards, and its 2 nearest Zn (at first 2.36 Å away) move about 0.35 Å outwards. At a charge of 0, with one unpaired electron and 56% of the atoms' spin on two Ge, one As and one P, its 2 nearest Ge (at first 2.34 Å away) move about 0.25 Å inwards, and its 2 nearest Zn (at first 2.36 Å away) move about 0.35 Å outwards. At a charge of −1, its 2 nearest Ge (at first 2.34 Å away) move about 0.35 Å inwards, and its 2 nearest Zn (at first 2.36 Å away) move about 0.25 Å outwards. At a charge of −3, one Ge atom nearby moves 1.9 Å, into the empty site, and then has 2 Zn at 2.44 to 2.52 Å, 1 Ge at 2.50 Å and 1 As at 2.81 Å.", "These energies put the crystal 3 meV per atom above its competing phases of other formulas, which is within the functional's error, so it is taken as level with them, which narrows the chemical potentials' range or fixes them.", "At a charge of −1 the defect can capture a hole from the valence-band top, which frees 0.81 eV. The atoms then move, by 3.9 amu^½ Å in mass-weighted distance, and give 0.16 eV to phonons, so the emission peaks at 0.65 eV. By the forces that set off that motion, the phonons' mean energy is 20 meV, and so the Huang–Rhys factor is 8.2. That makes the band 0.13 eV wide at half its height in the cold, and 0.22 eV at 300 K. The two states' parabolas cross 0.65 eV up, which is the classical barrier to capture without light. Any error in HSE06's gap passes into these energies. Stiff modes rule the phonons' mean energy, so the Huang–Rhys factor is a lower bound. In our tests in GaN, this method's emission peaks were 0.15 to 0.9 eV too low.", "That near the conduction-band bottom, and at so high a charge, (−1/−3) may not lie in the gap at all, given the error of the correction for the cell's size.", "The size correction reaches 1.7 eV, so the energy at a charge of −3 is less sure. The level (−1/−3) lies inside r²SCAN's own conduction band, and would leave the gap if it moved with that edge to HSE06's. At a charge of −3 it has in effect become Ge on P's site beside a vacancy of Ge. No barrier to that change was calculated, so a plain vacancy may persist, with other levels. Only the nearest neighbours are listed, so longer bonds may be left out."]}, "run_times": {"this_property": ["Our DFT code, r²SCAN single point (8 atoms, 60 k-points): 8 s on 4 vCPUs (AMD EPYC).", "Our DFT code, HSE06 single point with band energies (8 atoms, 100 k-points, bands at 3 k-points): 98 s on 16 vCPUs (AMD EPYC).", "Our DFT code, r²SCAN single point with band energies (8 atoms, 128 k-points, bands at 4 k-points): 13 s on 4 vCPUs (AMD EPYC).", "Our DFT code, r²SCAN DFPT Γ-point phonons, permittivity and Born charges with their ground state (8 atoms, 128 k-points, 432-point k-mesh for the density and further k-points of its own for the field's response): 1.7 min on 16 vCPUs (AMD EPYC).", "pydefect, finite-size charge corrections, 21 runs: 2 to 3 s each on 4 vCPUs, summing to 47 s.", "Its runs, timed or not, include those on the perfect crystal, and any on an element, but not those behind its hull of competing phases."]}}